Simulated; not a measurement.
{"formula": "RbTlTe", "space_group": "Pnma", "property": "relaxed structure and formation energy", "method": {"name": "r²SCAN+rVV10", "program": "our DFT code"}, "notes": ["The values with spin–orbit coupling rest on a further run, with no atom moved. All the others leave it out. In our tests on six compounds, our DFT code and VASP differed by 0.01 eV per atom on average in the coupling's effect on the formation energy.", "The hull is built from a list of measured and predicted phases of these elements, in the same method. Most of those were relaxed by a learned potential and then loosely by DFT, which in a few left the potential's cell as it was.", "Without spin–orbit coupling, which lowers free atoms of Tl, Pb, Bi and Po, the cohesive energy is too high.", "The formation energy is relative to bcc Rb, hcp Tl and trigonal Te.", "Our list of phases has no other structure of this formula, so none was compared.", "The gap in r²SCAN+rVV10 is typically 20 to 30% too narrow, by our tests.", "With spin–orbit coupling a gap in r²SCAN+rVV10 is usually too narrow, so it needn't be nearer the real one than the gap without."], "structure": {"cell": {"a": 8.229, "b": 5.083, "c": 11.227}, "sites": [["Rb", "4c", 0.0259, 0.25, 0.1886], ["Tl", "4c", 0.1654, 0.25, 0.5758], ["Te", "4c", 0.2789, 0.25, 0.9001]], "relaxed_in": "r²SCAN+rVV10", "before_relaxation": {"source": "a calculated one from the Alexandria database", "space_group": "Pnma", "cell": {"a": 8.64, "b": 5.302, "c": 10.944}, "sites": [["Rb", "4c", 0.024, 0.25, 0.1841], ["Tl", "4c", 0.1549, 0.25, 0.5724], ["Te", "4c", 0.2781, 0.25, 0.8943]]}}, "values": {"formation_energy_eV_per_atom": -0.795, "energy_above_hull_meV_per_atom": 0, "cohesive_energy_eV_per_atom": 2.69, "band_gap_eV": 1.4, "gap_is_direct": false, "least_direct_gap_eV": 1.71, "density_g_per_cm3": 5.9, "volume_Å3_per_atom": 39.13, "magnetic_order": "none", "formation_energy_with_spin_orbit_eV_per_atom": -0.771, "band_gap_with_spin_orbit_eV": 1.23, "least_direct_gap_with_spin_orbit_eV": 1.41, "dimensions_of_bonding": 3, "is_polar": false, "nearest_neighbours_Å": {"Tl–Te": 3.19, "Rb–Te": 3.71}, "neighbours": {"Rb": "5 Te (2 at 3.71, 2 at 3.83 and 1 at 3.85 Å) and 4 Tl (2 at 3.81 and 2 at 3.99 Å)", "Tl": "4 Te (1 at 3.19, 2 at 3.25 and 1 at 3.76 Å) and 4 Rb (2 at 3.81 and 2 at 3.99 Å)", "Te": "4 Tl (1 at 3.19, 2 at 3.25 and 1 at 3.76 Å) and 5 Rb (2 at 3.71, 2 at 3.83 and 1 at 3.85 Å)"}, "lowest_mixture_of_other_formulas": [{"formula": "Rb2Te", "space_group": "Pnma", "share_of_atoms": 0.5, "formation_energy_eV_per_atom": -1.198, "structure_is_from": "the Materials Project"}, {"formula": "Tl2Te", "space_group": "C2/c", "share_of_atoms": 0.5, "formation_energy_eV_per_atom": -0.342, "structure_is_from": "the Materials Project"}], "energy_above_that_mixture_meV_per_atom": -25}, "notes_on_the_results": {"notes": ["DFT reaches this structure both by itself and after a learned potential has taken the relaxation's first steps. No distortion of lower symmetry was looked for, except any that an order of spins or orbitals brings, so the crystal may be unstable against one.", "Through its 4 Te, Tl shares edges with 2 Tl, and corners with 8 Tl (Tl–Te–Tl 103 to 129°). That count leaves out Rb.", "The relaxed crystal is itself among the listed phases, one from Alexandria.", "No moments survive from a start with parallel spins.", "The band gap is indirect, from Γ to a point near k = (0.44, 0, 0). The least direct gap lies at a point near k = (0.39, 0, 0). Here k is in the reciprocal axes of the conventional cell."], "on_the_method": {"known_error": "On compounds with a large volume per atom in our tests, it missed measured formation enthalpies by 0.06 eV per atom and volumes by 1.7% on average. Its competing phases and elements may have used any of our builds. Put on one zero, their energies agreed within 0.13 meV per atom in nine of ten, but about one magnetic run in fifty ended in another state."}}, "run_times": {"relaxation_and_ground_state": ["The learned potential PET-MAD, first guess at the structure, which DFT may not use (12 atoms): 17 s on 4 vCPUs (AMD EPYC).", "Our DFT code, r²SCAN+rVV10 single point, 3 runs (12 atoms): from 6 s (16 k-points) to 11 s (24 k-points, spin-polarised) on 4 vCPUs (AMD EPYC), summing to 28 s.", "Our DFT code, r²SCAN+rVV10 relaxation, 2 runs (12 atoms): 13 s (24 k-points, 9 steps) and 16 s (96 k-points, 2 steps) on 16 vCPUs (Intel Xeon).", "Our DFT code, r²SCAN+rVV10 relaxation (12 atoms, 12 k-points, 6 steps): 12 s on 4 vCPUs (AMD EPYC).", "Our DFT code, r²SCAN+rVV10 single point with band energies, 3 runs (12 atoms, 24 k-points): from 6 s (bands at 25 k-points) to 10 s (bands at 57 k-points) on 16 vCPUs (Intel Xeon), summing to 25 s.", "Our DFT code, r²SCAN+rVV10 single point with band energies (12 atoms, 24 k-points, bands at 10 k-points): 8 s on 4 vCPUs (AMD EPYC).", "Our DFT code, r²SCAN+rVV10+SOC single point with band energies, 2 runs (12 atoms, 16 k-points): 16 s (with a search for the band edges over many further k-points) and 22 s (bands at 15 k-points) on 16 vCPUs (Intel Xeon).", "Together these used 29 vCPU-minutes."]}}